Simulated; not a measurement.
{"formula": "Sr2IrN2", "space_group": "I4/mmm", "property": "Bader charges", "method": {"name": "r²SCAN, with Bader's analysis of the density", "program": "our DFT code", "known_error": "In our tests on over 100 crystals, our DFT code's and VASP's mean charges of an element differed by 0.01 e in the median, and by about 0.3 e at most, in perchlorates, where our DFT code's match a calculation with all the electrons."}, "notes": ["A Bader charge is not an oxidation state: in a salt it's usually smaller, and in an alloy it also counts how the atoms share the space.", "Our own script averages the atoms' charges, and gives any maximum of the density on a bond between two like atoms of a non-metal or metalloid to those atoms.", "Electrons between the atoms, as in an electride, count as an atom's unless the density has a maximum there.", "The values leave out spin–orbit coupling."], "caution": "The crystal's structure or ground state is in some doubt; see the notes after the results.", "values": {"mean_charges_e": {"Sr": 1.47, "Ir": 0.01, "N": -1.47}, "mean_basin_volumes_Å3": {"Sr": 17.8, "Ir": 25.4, "N": 17.2}}, "structure": {"cell": {"a": 3.904, "c": 12.531}, "sites": [["Sr", "4e", 0, 0, 0.3556], ["Ir", "2a", 0, 0, 0], ["N", "4e", 0, 0, 0.1474]], "relaxed_in": "r²SCAN", "starting_structure": "a calculated one, made by putting other elements into a structure from the Materials Project or the Crystallography Open Database and relaxing it with the learned potential PET-OMat"}, "ground_state": {"method": "r²SCAN", "program": "our DFT code", "energy_above_hull_meV_per_atom": 0, "magnetic_order": "antiferromagnetic"}, "notes_on_the_results": {"notes": ["The remaining notes are on the crystal's structure and ground state.", "DFT often gives a metal weak moments that the real one lacks, so this one's may not be real."]}, "run_times": {"this_property": ["Our DFT code, r²SCAN single point with Bader charges (10 atoms, 486 k-points, spin-polarised): 14 s on 16 vCPUs (AMD EPYC)."]}}